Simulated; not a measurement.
{"material": "amorphous Hf₀.₆Y₀.₄O₁.₅₄N₀.₁₇ on SiGe", "family": "amorphous insulators on silicon, germanium and other cubic channels", "design": {"channel": "SiGe", "host": "Hf", "guest": "Y", "share": 0.4, "nitrogen": 0.1}, "what": "one periodic stack of amorphous Hf₀.₆Y₀.₄O₁.₅₄N₀.₁₇ and SiGe(001), with two interfaces", "formula": "Hf26Y17Ge44N9O80Si44", "method": "A stack is periodic, with two abrupt interfaces on SiGe(001), and has no native oxide, interlayer, hydrogen or fixed charge. The insulator has just enough extra anions to take the electrons of the faces' cut bonds. The channel is an unstrained, ordered cell of eight atoms, and not a random alloy. The insulator was melted and quenched between the faces by the learned potential PET-MAD, with every mass set to 25 u, under restraints that keep the channel whole, its back bonds free of anions, the anions apart and the film unpolarised. Then r²SCAN relaxed it for up to about eight steps at one k-point, with the channel's inner planes held, and lined up the two sides by the potentials at their atoms. The insulator's edges are medians over 6 cells of the glass alone, which PET-MAD quenched and r²SCAN relaxed. They are from PBE0 with 1/ε∞ of exact exchange, in one snapshot of PET-MAD's zero-point and 300 K vibrations. The channel's edges are HSE06's at r²SCAN's lattice, with the valence edge raised as spin–orbit coupling raises r²SCAN's. The code is our DFT code, but for the channel's lattice and spin–orbit shift and the glass's ε∞, which are VASP's.", "check_against_measurements": {"summary": "This method failed its check, against internal photoemission from one group on 12 channels and photoemission from seven groups on silicon. Between channels, a change in the insulator's conduction edge over the channel's valence edge was 0.68 eV off (root mean square), where 0.5 was allowed and predicting no change gives 0.70. A change of insulator was 0.69 eV off for electrons, against 0.64, and 0.87 for holes, against 0.92. Without silica, both were about twice as far off as predicting no change. Against internal photoemission, the conduction edges of insulators other than silica lay 0.5 eV too low on silicon, on average, and 0.5 eV too high on germanium. Barriers for holes were 0.7 eV too high on average, and Al₂O₃'s and HfO₂'s on silicon 0.9 to 2.3 eV too high. Nine of the alloy channels weren't compared, SiGe among them. The channel's gap, which the barrier for electrons subtracts, is unchecked, as are the density, the permittivity and the bonds.", "properties": {}}, "caveats": ["The potential feels no long-range field, and it sets where the ions near the interface end up, and so the interface's dipole. Melting eight pairs again in r²SCAN moved their mean barriers by up to 0.7 eV, and the standard errors leave that out.", "A stack has a gap if r²SCAN gives it over 0.3 eV at its one k-point. The others are averaged in, and the mean is unsound if they are the majority.", "By our own rule, a cell is partly crystallised if its cations' strongest Bragg peak is over half a perfect crystal's. Glassy ones have 0.15 to 0.4 of it, and some lie between.", "The hybrid's gaps of these glasses can miss those of real films by about 2 eV either way. Silica's is 9.9 eV against a measured 8.9 (Afanas'ev and Stesmans, 2000)."], "this_stack": {"electron_barrier_ev": 1.818, "hole_barrier_ev": 2.52, "r2scan_gap_at_one_k_point_ev": 0.997}, "mean_of_all_stacks": {"electron_barrier_ev": 1.883, "hole_barrier_ev": 2.455, "percent_with_a_gap": 90.0}, "partly_crystallised": false, "strongest_bragg_peak_of_the_cations": 0.264, "mean_atom_of_the_channel_faces": {"bonds_to_insulator_anions": 2.0, "bonds_to_insulator_cations": 0.0, "bonds_along_the_face": 0.0, "share_with_under_four_bonds": 0.062}, "largest_force_left_ev_angstrom": 0.085, "quench_ps": 13.8, "structure_from_learned_potential": {"lattice_angstrom": [[11.106, 0.0, 0.0], [0.0, 11.106, 0.0], [0.0, 0.0, 31.138]], "sites_fractional": [["Si", 0.0409, 0.0211, 0.4518], ["Ge", 0.2323, 0.2471, 0.4474], ["Si", 0.0342, 0.5211, 0.4473], ["Ge", 0.2589, 0.7289, 0.44], ["Si", 0.5256, 0.0413, 0.4522], ["Ge", 0.7588, 0.2443, 0.4382], ["Si", 0.5627, 0.4871, 0.4595], ["Ge", 0.7148, 0.7297, 0.4469], ["Si", 0.1153, 0.3742, 0.3997], ["Ge", 0.3832, 0.134, 0.4048], ["Si", 0.1315, 0.8773, 0.404], ["Ge", 0.4032, 0.5981, 0.4051], ["Si", 0.6326, 0.3798, 0.3989], ["Ge", 0.8963, 0.1127, 0.402], ["Si", 0.6087, 0.88, 0.4054], ["Ge", 0.8826, 0.6323, 0.4066], ["Si", 0.0015, 0.2478, 0.3556], ["Ge", 0.2536, 0.0053, 0.3588], ["Si", 0.005, 0.7545, 0.3589], ["Ge", 0.2519, 0.4997, 0.358], ["Si", 0.5044, 0.2549, 0.3572], ["Ge", 0.7472, 0.9958, 0.3594], ["Si", 0.4999, 0.747, 0.3588], ["Ge", 0.757, 0.5084, 0.3573], ["Si", 0.1223, 0.125, 0.3121], ["Ge", 0.3778, 0.375, 0.3121], ["Si", 0.1223, 0.625, 0.3121], ["Ge", 0.3778, 0.875, 0.3121], ["Si", 0.6223, 0.125, 0.3121], ["Ge", 0.8778, 0.375, 0.3121], ["Si", 0.6223, 0.625, 0.3121], ["Ge", 0.8778, 0.875, 0.3121], ["Si", 0.0027, 0.0, 0.2675], ["Ge", 0.2472, 0.25, 0.2675], ["Si", 0.0027, 0.5, 0.2675], ["Ge", 0.2472, 0.75, 0.2675], ["Si", 0.5027, 0.0, 0.2675], ["Ge", 0.7472, 0.25, 0.2675], ["Si", 0.5027, 0.5, 0.2675], ["Ge", 0.7472, 0.75, 0.2675], ["Si", 0.1223, 0.375, 0.2229], ["Ge", 0.3778, 0.125, 0.2229], ["Si", 0.1223, 0.875, 0.2229], ["Ge", 0.3778, 0.625, 0.2229], ["Si", 0.6223, 0.375, 0.2229], ["Ge", 0.8778, 0.125, 0.2229], ["Si", 0.6223, 0.875, 0.2229], ["Ge", 0.8778, 0.625, 0.2229], ["Si", 0.0027, 0.25, 0.1783], ["Ge", 0.2472, 0.0, 0.1783], ["Si", 0.0027, 0.75, 0.1783], ["Ge", 0.2472, 0.5, 0.1783], ["Si", 0.5027, 0.25, 0.1783], ["Ge", 0.7472, 0.0, 0.1783], ["Si", 0.5027, 0.75, 0.1783], ["Ge", 0.7472, 0.5, 0.1783], ["Si", 0.1223, 0.125, 0.1338], ["Ge", 0.3778, 0.375, 0.1338], ["Si", 0.1223, 0.625, 0.1338], ["Ge", 0.3778, 0.875, 0.1338], ["Si", 0.6223, 0.125, 0.1338], ["Ge", 0.8778, 0.375, 0.1338], ["Si", 0.6223, 0.625, 0.1338], ["Ge", 0.8778, 0.875, 0.1338], ["Si", 0.0062, 0.9927, 0.0892], ["Ge", 0.2512, 0.2512, 0.0887], ["Si", 0.006, 0.4993, 0.0888], ["Ge", 0.2457, 0.7513, 0.0879], ["Si", 0.5045, 0.0036, 0.0863], ["Ge", 0.7472, 0.2455, 0.0868], ["Si", 0.504, 0.4957, 0.0912], ["Ge", 0.7504, 0.7516, 0.0902], ["Si", 0.1385, 0.3883, 0.0443], ["Ge", 0.3785, 0.1326, 0.0404], ["Si", 0.1119, 0.8628, 0.0403], ["Ge", 0.3924, 0.6324, 0.0493], ["Si", 0.6025, 0.3613, 0.0442], ["Ge", 0.891, 0.1226, 0.0453], ["Si", 0.6423, 0.886, 0.0444], ["Ge", 0.877, 0.6233, 0.0462], ["Si", 0.0273, 0.2455, 0.007], ["Ge", 0.2177, 0.0231, 0.0016], ["Si", 0.9741, 0.7424, 0.9927], ["Ge", 0.2817, 0.5155, 0.9976], ["Si", 0.4639, 0.2779, 0.9896], ["Ge", 0.794, 0.9828, 0.9941], ["Si", 0.5311, 0.7445, 0.0082], ["Ge", 0.7129, 0.5165, 0.0105], ["O", 0.1426, 0.085, 0.6284], ["O", 0.6944, 0.8765, 0.6615], ["O", 0.7063, 0.4848, 0.8067], ["Y", 0.6813, 0.6571, 0.5479], ["O", 0.0725, 0.8065, 0.64], ["Y", 0.6328, 0.5769, 0.9103], ["O", 0.1525, 0.0884, 0.7291], ["O", 0.1451, 0.9822, 0.8266], ["Y", 0.3175, 0.3665, 0.7076], ["O", 0.1876, 0.7181, 0.7791], ["Y", 0.8791, 0.8702, 0.6406], ["O", 0.9508, 0.2282, 0.7336], ["O", 0.0228, 0.0984, 0.8971], ["O", 0.9396, 0.4889, 0.7709], ["O", 0.0187, 0.6233, 0.8533], ["O", 0.405, 0.5404, 0.6884], ["O", 0.2522, 0.1667, 0.8879], ["Y", 0.0498, 0.1309, 0.7889], ["N", 0.3771, 0.3424, 0.6317], ["Hf", 0.2298, 0.9004, 0.6322], ["Y", 0.0951, 0.6151, 0.6186], ["Y", 0.7637, 0.4475, 0.6309], ["Hf", 0.6816, 0.1054, 0.8], ["Hf", 0.7721, 0.23, 0.7092], ["O", 0.7608, 0.8081, 0.495], ["O", 0.8975, 0.875, 0.8721], ["O", 0.4438, 0.4888, 0.7851], ["O", 0.5919, 0.5864, 0.6144], ["Hf", 0.5691, 0.3564, 0.812], ["Hf", 0.4825, 0.1913, 0.6442], ["O", 0.1434, 0.3032, 0.6684], ["O", 0.6511, 0.0202, 0.8646], ["O", 0.232, 0.8881, 0.6969], ["O", 0.2641, 0.1602, 0.5602], ["O", 0.4068, 0.1788, 0.7063], ["Y", 0.1183, 0.522, 0.7975], ["O", 0.6239, 0.9245, 0.7911], ["O", 0.2446, 0.5364, 0.8553], ["O", 0.6909, 0.277, 0.7673], ["O", 0.4769, 0.8607, 0.7098], ["O", 0.3795, 0.3947, 0.9782], ["Hf", 0.9136, 0.4561, 0.9308], ["N", 0.3332, 0.7301, 0.6241], ["O", 0.7831, 0.4364, 0.7067], ["O", 0.521, 0.4557, 0.8677], ["O", 0.8845, 0.8509, 0.979], ["O", 0.0025, 0.6503, 0.9516], ["Y", 0.2217, 0.5024, 0.5216], ["Hf", 0.4181, 0.5491, 0.622], ["O", 0.6779, 0.7416, 0.8692], ["O", 0.1698, 0.4428, 0.5868], ["Y", 0.4516, 0.6736, 0.737], ["O", 0.017, 0.4671, 0.4961], ["O", 0.1169, 0.5912, 0.6905], ["Y", 0.8506, 0.3363, 0.8248], ["N", 0.8595, 0.1196, 0.821], ["O", 0.8089, 0.5206, 0.5589], ["O", 0.2676, 0.3381, 0.4902], ["Hf", 0.0499, 0.1474, 0.6818], ["O", 0.1735, 0.4047, 0.7483], ["O", 0.6429, 0.1318, 0.4603], ["Y", 0.7173, 0.8622, 0.7304], ["Hf", 0.2642, 0.8434, 0.8168], ["O", 0.2465, 0.9551, 0.95], ["Hf", 0.8966, 0.3754, 0.5342], ["N", 0.4079, 0.936, 0.8758], ["O", 0.7505, 0.0705, 0.5555], ["O", 0.6404, 0.6675, 0.7322], ["O", 0.2389, 0.9288, 0.5645], ["O", 0.9878, 0.9752, 0.4987], ["O", 0.3893, 0.5771, 0.5558], ["Hf", 0.1409, 0.6268, 0.9018], ["O", 0.0995, 0.4397, 0.9168], ["O", 0.9615, 0.9881, 0.5805], ["O", 0.8273, 0.7154, 0.7888], ["Hf", 0.3584, 0.8111, 0.9212], ["Y", 0.0006, 0.4316, 0.7009], ["Hf", 0.5596, 0.8589, 0.845], ["Hf", 0.8574, 0.7118, 0.8507], ["O", 0.6145, 0.6378, 0.9841], ["O", 0.12, 0.1491, 0.983], ["O", 0.7309, 0.0688, 0.7364], ["O", 0.6823, 0.2706, 0.8519], ["O", 0.7948, 0.8009, 0.5789], ["N", 0.3986, 0.0121, 0.6355], ["Y", 0.631, 0.2328, 0.527], ["Hf", 0.4072, 0.0298, 0.5625], ["O", 0.5381, 0.3904, 0.4967], ["O", 0.3204, 0.7741, 0.4892], ["O", 0.9489, 0.3323, 0.9768], ["O", 0.0733, 0.3014, 0.8279], ["O", 0.6462, 0.245, 0.6624], ["O", 0.7776, 0.0454, 0.9431], ["Hf", 0.323, 0.7498, 0.5531], ["O", 0.7454, 0.4653, 0.9577], ["O", 0.9304, 0.5323, 0.64], ["O", 0.9024, 0.817, 0.7089], ["O", 0.4828, 0.8594, 0.5655], ["Hf", 0.1009, 0.076, 0.5487], ["N", 0.0073, 0.2294, 0.5641], ["Y", 0.4785, 0.1327, 0.883], ["O", 0.4609, 0.8242, 0.9735], ["Hf", 0.8683, 0.16, 0.6009], ["O", 0.347, 0.9589, 0.7791], ["O", 0.5048, 0.2099, 0.9472], ["O", 0.4607, 0.6817, 0.8936], ["Hf", 0.0966, 0.274, 0.8894], ["O", 0.9125, 0.3177, 0.8915], ["O", 0.5178, 0.1639, 0.5802], ["Hf", 0.2137, 0.2822, 0.6073], ["Y", 0.5202, 0.8438, 0.6375], ["O", 0.4979, 0.1885, 0.8143], ["O", 0.8943, 0.2817, 0.6538], ["O", 0.817, 0.5574, 0.8869], ["Hf", 0.8419, 0.0379, 0.8821], ["O", 0.764, 0.2998, 0.5794], ["N", 0.2026, 0.7961, 0.8835], ["O", 0.2637, 0.6193, 0.9527], ["O", 0.4707, 0.0409, 0.5006], ["Hf", 0.3571, 0.0009, 0.7191], ["Hf", 0.1748, 0.0029, 0.8904], ["Hf", 0.41, 0.5756, 0.8417], ["O", 0.1373, 0.1193, 0.4748], ["N", 0.6319, 0.6134, 0.4764], ["Hf", 0.8347, 0.9257, 0.5361], ["O", 0.4334, 0.7392, 0.8101], ["Hf", 0.772, 0.5619, 0.7566], ["Y", 0.0863, 0.7642, 0.7154], ["N", 0.8013, 0.3012, 0.4895], ["O", 0.1506, 0.6096, 0.4586], ["O", 0.8965, 0.062, 0.6593], ["O", 0.1598, 0.6748, 0.5541]]}, "structure_after_r2scan": {"lattice_angstrom": [[11.106, 0.0, 0.0], [0.0, 11.106, 0.0], [0.0, 0.0, 31.138]], "sites_fractional": [["Si", 0.0349, 0.0124, 0.4488], ["Ge", 0.2272, 0.2388, 0.4456], ["Si", 0.0299, 0.5134, 0.4439], ["Ge", 0.2547, 0.7229, 0.4383], ["Si", 0.5221, 0.0353, 0.4507], ["Ge", 0.758, 0.2359, 0.4371], ["Si", 0.5574, 0.4782, 0.4563], ["Ge", 0.7118, 0.7195, 0.4445], ["Si", 0.1139, 0.3669, 0.398], ["Ge", 0.3805, 0.1295, 0.4039], ["Si", 0.1296, 0.8703, 0.4028], ["Ge", 0.3994, 0.5939, 0.4045], ["Si", 0.6333, 0.3703, 0.3978], ["Ge", 0.8936, 0.1077, 0.4002], ["Si", 0.6065, 0.8722, 0.4052], ["Ge", 0.8802, 0.6281, 0.405], ["Si", 0.998, 0.2444, 0.3544], ["Ge", 0.2506, 0.0019, 0.358], ["Si", 0.0021, 0.7512, 0.3577], ["Ge", 0.2492, 0.4962, 0.3572], ["Si", 0.5016, 0.2513, 0.3563], ["Ge", 0.7428, 0.9914, 0.3587], ["Si", 0.4966, 0.7434, 0.3579], ["Ge", 0.7539, 0.504, 0.3565], ["Si", 0.1223, 0.125, 0.3121], ["Ge", 0.3778, 0.375, 0.3121], ["Si", 0.1223, 0.625, 0.3121], ["Ge", 0.3778, 0.875, 0.3121], ["Si", 0.6223, 0.125, 0.3121], ["Ge", 0.8778, 0.375, 0.3121], ["Si", 0.6223, 0.625, 0.3121], ["Ge", 0.8778, 0.875, 0.3121], ["Si", 0.0027, 0.0, 0.2675], ["Ge", 0.2472, 0.25, 0.2675], ["Si", 0.0027, 0.5, 0.2675], ["Ge", 0.2472, 0.75, 0.2675], ["Si", 0.5027, 0.0, 0.2675], ["Ge", 0.7472, 0.25, 0.2675], ["Si", 0.5027, 0.5, 0.2675], ["Ge", 0.7472, 0.75, 0.2675], ["Si", 0.1223, 0.375, 0.2229], ["Ge", 0.3778, 0.125, 0.2229], ["Si", 0.1223, 0.875, 0.2229], ["Ge", 0.3778, 0.625, 0.2229], ["Si", 0.6223, 0.375, 0.2229], ["Ge", 0.8778, 0.125, 0.2229], ["Si", 0.6223, 0.875, 0.2229], ["Ge", 0.8778, 0.625, 0.2229], ["Si", 0.0027, 0.25, 0.1783], ["Ge", 0.2472, 0.0, 0.1783], ["Si", 0.0027, 0.75, 0.1783], ["Ge", 0.2472, 0.5, 0.1783], ["Si", 0.5027, 0.25, 0.1783], ["Ge", 0.7472, 0.0, 0.1783], ["Si", 0.5027, 0.75, 0.1783], ["Ge", 0.7472, 0.5, 0.1783], ["Si", 0.1223, 0.125, 0.1338], ["Ge", 0.3778, 0.375, 0.1338], ["Si", 0.1223, 0.625, 0.1338], ["Ge", 0.3778, 0.875, 0.1338], ["Si", 0.6223, 0.125, 0.1338], ["Ge", 0.8778, 0.375, 0.1338], ["Si", 0.6223, 0.625, 0.1338], ["Ge", 0.8778, 0.875, 0.1338], ["Si", 0.0007, 0.9966, 0.0885], ["Ge", 0.2504, 0.2528, 0.089], ["Si", 0.0021, 0.5028, 0.0893], ["Ge", 0.2408, 0.7559, 0.0878], ["Si", 0.5004, 0.0076, 0.0863], ["Ge", 0.7429, 0.2496, 0.087], ["Si", 0.4989, 0.4993, 0.0909], ["Ge", 0.7468, 0.7559, 0.09], ["Si", 0.136, 0.3916, 0.0462], ["Ge", 0.3741, 0.1347, 0.0384], ["Si", 0.1076, 0.8684, 0.0385], ["Ge", 0.3846, 0.6357, 0.049], ["Si", 0.5986, 0.3662, 0.0433], ["Ge", 0.8841, 0.1278, 0.0444], ["Si", 0.6353, 0.8902, 0.044], ["Ge", 0.8733, 0.6265, 0.0454], ["Si", 0.0214, 0.2556, 0.0085], ["Ge", 0.2076, 0.0332, 0.9992], ["Si", 0.9663, 0.7495, 0.9923], ["Ge", 0.2742, 0.5147, 0.9983], ["Si", 0.4598, 0.2833, 0.9891], ["Ge", 0.7855, 0.9867, 0.994], ["Si", 0.519, 0.7526, 0.008], ["Ge", 0.7035, 0.5261, 0.0106], ["O", 0.1314, 0.0712, 0.6267], ["O", 0.685, 0.8781, 0.6596], ["O", 0.7223, 0.4762, 0.7964], ["Y", 0.6797, 0.639, 0.545], ["O", 0.0625, 0.7817, 0.6395], ["Y", 0.6265, 0.5951, 0.9098], ["O", 0.1441, 0.0896, 0.7254], ["O", 0.1412, 0.9985, 0.8229], ["Y", 0.2852, 0.3801, 0.701], ["O", 0.193, 0.7173, 0.7756], ["Y", 0.8678, 0.8468, 0.6388], ["O", 0.9401, 0.2301, 0.7293], ["O", 0.0101, 0.1057, 0.8975], ["O", 0.9675, 0.5605, 0.7508], ["O", 0.0149, 0.6268, 0.8509], ["O", 0.4088, 0.5365, 0.6861], ["O", 0.2321, 0.181, 0.8859], ["Y", 0.0626, 0.1773, 0.7828], ["N", 0.3531, 0.3471, 0.6261], ["Hf", 0.212, 0.8863, 0.6314], ["Y", 0.0899, 0.5955, 0.6142], ["Y", 0.7566, 0.436, 0.6272], ["Hf", 0.6898, 0.1107, 0.798], ["Hf", 0.7535, 0.2355, 0.7077], ["O", 0.7577, 0.7947, 0.493], ["O", 0.8995, 0.8825, 0.8701], ["O", 0.4308, 0.5129, 0.7823], ["O", 0.5906, 0.562, 0.6097], ["Hf", 0.546, 0.3705, 0.8042], ["Hf", 0.4625, 0.1966, 0.6418], ["O", 0.1225, 0.2942, 0.6626], ["O", 0.652, 0.0298, 0.8614], ["O", 0.2108, 0.8789, 0.6956], ["O", 0.2499, 0.15, 0.5569], ["O", 0.3801, 0.1873, 0.7011], ["Y", 0.1137, 0.5177, 0.798], ["O", 0.6184, 0.9347, 0.7889], ["O", 0.2424, 0.5436, 0.8549], ["O", 0.6432, 0.2653, 0.7608], ["O", 0.4619, 0.8652, 0.7069], ["O", 0.3712, 0.3968, 0.9778], ["Hf", 0.906, 0.4704, 0.9346], ["N", 0.3273, 0.725, 0.6225], ["O", 0.7793, 0.4305, 0.707], ["O", 0.5331, 0.4855, 0.8606], ["O", 0.8744, 0.8552, 0.9782], ["O", 0.9919, 0.6614, 0.9495], ["Y", 0.2167, 0.4971, 0.5177], ["Hf", 0.4155, 0.5413, 0.6203], ["O", 0.6779, 0.7562, 0.8712], ["O", 0.1343, 0.4243, 0.5766], ["Y", 0.4421, 0.6781, 0.7346], ["O", 0.0095, 0.4566, 0.492], ["O", 0.1447, 0.5511, 0.683], ["Y", 0.8243, 0.3473, 0.8377], ["N", 0.8565, 0.1399, 0.8214], ["O", 0.8121, 0.5073, 0.5582], ["O", 0.2605, 0.3293, 0.4886], ["Hf", 0.0339, 0.1367, 0.6783], ["O", 0.1486, 0.3686, 0.7524], ["O", 0.64, 0.1243, 0.4579], ["Y", 0.7078, 0.867, 0.7284], ["Hf", 0.2579, 0.856, 0.8122], ["O", 0.237, 0.9711, 0.9465], ["Hf", 0.8984, 0.3617, 0.5328], ["N", 0.4073, 0.9558, 0.8717], ["O", 0.7406, 0.0558, 0.5533], ["O", 0.634, 0.6726, 0.7304], ["O", 0.227, 0.9188, 0.5631], ["O", 0.9779, 0.9661, 0.4952], ["O", 0.38, 0.5691, 0.5546], ["Hf", 0.1397, 0.6351, 0.9003], ["O", 0.0865, 0.4501, 0.9164], ["O", 0.9543, 0.9663, 0.5776], ["O", 0.8108, 0.7253, 0.7913], ["Hf", 0.3549, 0.8375, 0.9177], ["Y", 0.9889, 0.422, 0.6976], ["Hf", 0.5585, 0.872, 0.8439], ["Hf", 0.8535, 0.7174, 0.8508], ["O", 0.6056, 0.6477, 0.9847], ["O", 0.111, 0.1619, 0.9815], ["O", 0.7425, 0.0704, 0.7353], ["O", 0.647, 0.263, 0.8451], ["O", 0.782, 0.7861, 0.5771], ["N", 0.3839, 0.0131, 0.6339], ["Y", 0.6238, 0.2244, 0.5249], ["Hf", 0.3955, 0.0273, 0.5612], ["O", 0.5326, 0.3838, 0.4944], ["O", 0.3143, 0.7648, 0.4881], ["O", 0.9427, 0.3522, 0.9818], ["O", 0.0446, 0.3343, 0.8319], ["O", 0.628, 0.2463, 0.6606], ["O", 0.7694, 0.0464, 0.9423], ["Hf", 0.3177, 0.7435, 0.5522], ["O", 0.7348, 0.4806, 0.957], ["O", 0.9219, 0.5301, 0.6411], ["O", 0.8839, 0.7804, 0.7064], ["O", 0.4709, 0.8588, 0.564], ["Hf", 0.0914, 0.0561, 0.5458], ["N", 0.9985, 0.2098, 0.5635], ["Y", 0.4706, 0.1616, 0.8785], ["O", 0.4463, 0.8292, 0.9731], ["Hf", 0.8559, 0.1428, 0.5983], ["O", 0.3388, 0.9709, 0.7742], ["O", 0.499, 0.2224, 0.9449], ["O", 0.4556, 0.7011, 0.8924], ["Hf", 0.0801, 0.2849, 0.8915], ["O", 0.896, 0.3187, 0.9005], ["O", 0.505, 0.1627, 0.5783], ["Hf", 0.1899, 0.2724, 0.6015], ["Y", 0.508, 0.8481, 0.6365], ["O", 0.4235, 0.2568, 0.8203], ["O", 0.8757, 0.2662, 0.6511], ["O", 0.8099, 0.5523, 0.8834], ["Hf", 0.8372, 0.0417, 0.882], ["O", 0.7582, 0.2873, 0.5766], ["N", 0.2018, 0.8049, 0.8801], ["O", 0.2482, 0.6116, 0.953], ["O", 0.4651, 0.0388, 0.499], ["Hf", 0.3329, 0.0066, 0.7137], ["Hf", 0.1607, 0.0156, 0.8863], ["Hf", 0.4053, 0.5956, 0.8404], ["O", 0.1318, 0.1096, 0.4716], ["N", 0.6322, 0.6008, 0.4735], ["Hf", 0.8262, 0.9113, 0.5345], ["O", 0.4304, 0.756, 0.8082], ["Hf", 0.7791, 0.5802, 0.7504], ["Y", 0.0732, 0.7248, 0.7133], ["N", 0.7984, 0.2892, 0.4891], ["O", 0.1459, 0.602, 0.4557], ["O", 0.8926, 0.0403, 0.6549], ["O", 0.1538, 0.6658, 0.5521]]}, "definitions": "The barrier for holes is the channel's valence edge less the insulator's, and that for electrons is the insulator's conduction edge less the channel's. By our own rule, the glass's valence edge passes over one filled level for every 20 anions, which in oxides usually puts it 0.2 to 0.7 eV under the highest, and with nitrogen can put it further. Its conduction edge passes over up to as many empty levels that are spread over fewer than ten atoms.", "run_times": ["r²SCAN and HSE06 on the channel's crystal in our DFT code (8 atoms): 40 s on 16 vCPUs (AMD EPYC).", "melt, quench and vibrations of the glass with PET-MAD, 6 runs (95 atoms): 874 to 1,043 s each on 4 vCPUs (Intel Xeon).", "r²SCAN relaxation of the glass in our DFT code, 6 runs (95 atoms): 174 to 1,199 s each on 16 vCPUs (AMD EPYC, Intel Xeon).", "levels of the glass in our DFT code, once with HSE06 and twice with dielectric-dependent PBE0, 6 runs (95 atoms): 443 to 606 s each on 16 vCPUs (AMD EPYC, Intel Xeon).", "melt and quench of the insulator on the channel with PET-MAD, 10 runs (220 atoms): 545 to 1,591 s each on 16 vCPUs (AMD EPYC, Intel Xeon).", "r²SCAN relaxation of the stack in our DFT code, 10 runs (220 atoms): 201 to 731 s each on 16 vCPUs (AMD EPYC, Intel Xeon)."]}